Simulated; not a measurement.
{"formula": "AlSb", "space_group": "F-43m", "property": "the elastic constants, and the bulk, shear and Young's moduli", "method": {"name": "small strains, starting from the crystal as relaxed in BLYP", "program": "our DFT code", "run_in": "BLYP", "as_run": ["Our DFT code strained the relaxed crystal, in BLYP."], "in_general": "The cell is strained slightly along each independent direction, its atoms are relaxed, and the elastic constants are read from the stresses, in the ground state's own method and magnetic order. The moduli are Hill's means for a dense polycrystal at 0 K. They say how a perfect crystal gives at first, and nothing of when it yields or breaks. Our DFT code, VASP or ABINIT gives the forces and stresses, and our own scripts fit the constants to them. Outside our DFT code they also relax the atoms, and they correct VASP's stress for its cutoff."}, "notes": ["Our DFT code strained the relaxed crystal, in BLYP."], "structure": {"cell": {"a": 6.315}, "sites": [["Al", "4a", 0, 0, 0], ["Sb", "4c", 0.25, 0.25, 0.25]], "relaxed_in": "BLYP", "starting_structure": "a measured one from the Crystallography Open Database"}, "values": {"bulk_modulus_in_GPa": 42, "shear_modulus_in_GPa": 29, "Young's_modulus_in_GPa": 71}, "notes_on_the_results": {"notes": ["Elastic constants in GPa (atoms relaxed under strains of about 1%): C₁₁ = 70.6, C₁₂ = 28.3, C₄₄ = 36.4.", "A polycrystal, by Hill's mean: bulk modulus 42.4 GPa, shear modulus 29.3 GPa, Young's modulus 71.4 GPa, Poisson's ratio 0.22."]}, "run_times": {"this_calculation": ["Our DFT code, BLYP relaxation in a fixed cell for the elastic constants, 2 runs (2 atoms, 9×9×9 k-mesh, 3 steps): 10 s each on 4 vCPUs (Intel Xeon)."]}}